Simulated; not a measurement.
{"reaction": "Si(nPr)Cl3 + NH3 → SiCl3(NH2) + C3H8", "what": "Exchange of nPr in trichloro(propyl)silane with NH3, in the gas", "ligands": {"nPr": "propyl", "NH2": "amido"}, "about": "Each species is calculated as one uncharged molecule in vacuum, in its lowest form found, whatever its form in a real solid, liquid or vapour. Molecules are chosen to fill series, and some have never been made.", "series": ["Exchange of X in SiCl3X with NH3, in the gas", "Exchange of nPr in Si(nPr)Cl3 with a co-reactant, in the gas"], "method": {"program": "The DFT code, in Gaussian basis sets, with all electrons and scalar relativity (X2C).", "structures": "Shapes, conformers and spins were searched with the learned potential OrbMol-v2. The lowest few of each spin were then relaxed in PBE0-D3(BJ), which also gave the harmonic vibrations. That used x2c-TZVPPall on C and H, and the energies' basis on other atoms.", "energies": "Single points on those structures, each with a search for lower electronic states, in x2c-TZVPPall (quadruple zeta from K on) with added diffuse functions, and with no counterpoise correction. Open shells are unrestricted, and so is a singlet where that lowers it. Each species has the spin that is lowest in ωB97M-V, which is the main method. ωB97M(2) is a double hybrid.", "CCSD(T)": "On restricted Hartree–Fock orbitals, in x2c-TZVPPall, plus MP2's change on going to x2c-QZVPPall with added diffuse functions. Hf to Hg instead have cc-pwCVTZ-PP and cc-pwCVQZ-PP, with core potentials. The valence is correlated, with any shells just under it, and the rest is frozen. It isn't extrapolated to a complete basis.", "thermal_terms": "An ideal gas at 1 bar, of rigid rotors with PBE0-D3(BJ)'s unscaled harmonic vibrations. The entropy of modes under about 100 cm⁻¹ is damped by Grimme's formula. Only one conformer counts, so entropies and free energies of floppy molecules are rough. All the methods share these terms, and the spin–orbit shift.", "charges_and_bond_orders": "Intrinsic charges and spin populations come from the DFT code's own form of intrinsic atomic orbitals, and bond orders are Wiberg–Mayer indices in similar orbitals.", "spin_orbit_coupling": "Only degenerate radicals' first-order lowering is counted, from their PBE0 orbitals, or for a free atom from the DFT code's built-in PBE atom."}, "check_against_measurements": "On 30 measured exchange enthalpies (nearly all the mean, per ligand, of replacing all of a centre's halides, methyls or hydrides with HF or water), ωB97M-V is off by a mean of 5 kJ/mol (11%), and passes the marks that were set beforehand. Its changes between like molecules are 19% off, and 58 of the 58 clear ones have the right sign. The other methods' mean errors are PBE0-D3(BJ) 15% on 32, r²SCAN-D4 10% on 32, ωB97M(2) 9.7%, CCSD(T) 7.6%. Cases that the two ωB97M functionals were probably fitted to don't count for those.", "check_of_the_search": "Of 139 random reactions that were searched again, with 2.5 times the effort and other random starts, 0 of 263 species and 2 of 32 saddles came out over 4 kJ/mol lower. The largest fall in a barrier was 41 kJ/mol (13%). The reaction enthalpies moved by a mean of 0.1 kJ/mol (0.04%). That leaves out 1 whose repeat hadn't ended.", "products_less_reactants": {"enthalpy_at_298_K_kJ_per_mol": {"ωB97M-V": -51.2, "PBE0-D3(BJ)": -47.1, "r²SCAN-D4": -53.0, "ωB97M(2)": -50.9, "CCSD(T)": -51.7}, "agreement": "The 5 values agree on its sign. They span 6 kJ/mol, or 12% of ωB97M-V's.", "its_parts_kJ_per_mol": {"ωB97M-V electronic energy": -50.2, "spin–orbit shift": 0.0, "PBE0-D3(BJ) zero-point energy": 1.7, "heating to 298 K": -2.7}, "PBE0-D3(BJ)_entropy_at_298_K_J_per_mol_K": 22, "ωB97M-V_Gibbs_energy_at_1_bar_kJ_per_mol": {"298 K": -58, "500 K": -64, "700 K": -71}, "D3(BJ)_dispersion's_part_of_PBE0's_value_kJ_per_mol": 6.5}, "barrier": {"path": "One step, in the reactant's spin, in which one molecule of the co-reactant binds to the centre, and passes a hydrogen to the leaving ligand's donor atom. No other mechanism was searched, and one may be faster. Any complex of the two reactants isn't calculated here. Where a Lewis acid meets a base such as NH3 or H2O, the barrier from their complex can be higher by 100 kJ/mol or more.", "search": "It's the lowest found in 24 tries with the learned potential OrbMol-v2, refined in PBE0-D3(BJ). Only the potential's own saddle, which lies close by, was followed downhill to both sides.", "check_against_measurements": "This kind of step is unchecked, as the check had no such case. A check on 9 measured activation energies (of β-hydride elimination from alkyls of B, Al and Ga, and of the decay of SiH4, Si2H6 and GeH4) missed its marks, as only 5 gave a saddle in PBE0. With ωB97M-V added for such saddles, 9 of the same cases give one, and ωB97M-V is off by a mean of 10 kJ/mol (6.3%), and most on Si2H6, whose saddle lies under its products. Its changes between like molecules are 83% off, and too few are clear for a verdict.", "from_the_separate_reactants_to_the_saddle_without_tunnelling": {"enthalpy_at_298_K_kJ_per_mol": {"ωB97M-V": 207.8, "PBE0-D3(BJ)": 192.8, "r²SCAN-D4": 191.2, "ωB97M(2)": 214.3, "CCSD(T)": 214.3}, "agreement": "The 5 values agree on its sign. They span 23 kJ/mol, or 11% of ωB97M-V's.", "its_parts_kJ_per_mol": {"ωB97M-V electronic energy": 216.2, "spin–orbit shift": 0.0, "PBE0-D3(BJ) zero-point energy": -3.6, "heating to 298 K": -4.7}, "PBE0-D3(BJ)_entropy_at_298_K_J_per_mol_K": -153, "ωB97M-V_Gibbs_energy_at_1_bar_kJ_per_mol": {"298 K": 254, "500 K": 285, "700 K": 315}, "D3(BJ)_dispersion's_part_of_PBE0's_value_kJ_per_mol": -12.4}, "saddle_in_PBE0-D3(BJ)": {"imaginary_wavenumber_cm⁻¹": 1463, "breaking": [{"bond": "N–H", "length_Å": 1.257, "order": 0.45}, {"bond": "Si–C", "length_Å": 2.238, "order": 0.38}], "forming": [{"bond": "C–H", "length_Å": 1.422, "order": 0.33}, {"bond": "Si–N", "length_Å": 1.831, "order": 0.61}], "moving_hydrogen's_intrinsic_charge_e": 0.31, "centre's_intrinsic_charge_e": 1.21, "atoms_Å": "Si 0.000 0.000 0.000; C -0.579 -3.971 -2.313; C 0.224 -2.965 -1.503; C -0.348 -1.553 -1.574; H -0.148 -4.972 -2.253; H -1.608 -4.026 -1.949; H -0.618 -3.685 -3.367; H 1.262 -2.968 -1.858; H 0.259 -3.288 -0.459; H -0.385 -1.192 -2.613; H -1.393 -1.566 -1.262; Cl -1.264 1.210 -1.090; Cl -0.629 -1.385 1.396; Cl 0.544 1.484 1.427; N 1.677 -0.146 -0.721; H 0.869 -0.841 -1.388; H 2.123 0.723 -0.991; H 2.319 -0.697 -0.162"}}, "rates": {"method": "Transition-state theory for this one path, with no tunnelling or recrossing, for a free precursor molecule in 100 Pa of the co-reactant. It's capped where the step or its reverse would outrun the collisions of hard spheres 5 Å across. Where the two bind by over about 90 kJ/mol, most of the precursor can be held as their complex, and reacts more slowly than this. It's the forward rate alone, in the high-pressure limit, so a small molecule at a reactor's pressure can be far slower, and a surface far faster. The rates aren't checked against measurements, and an error of 10 kJ/mol changes one 8-fold at 300 °C. The methods share their entropies, whose error can be tenfold too, and isn't in the spread.", "200 °C": {"log10_of_the_rate_per_s": {"ωB97M-V": -21.0, "PBE0-D3(BJ)": -19.3, "r²SCAN-D4": -19.1, "ωB97M(2)": -21.7, "CCSD(T)": -21.7}, "spread_across_methods_in_powers_of_ten": 2.5, "in_ωB97M-V": {"set_by": "the saddle", "ΔH_kJ_per_mol": 208, "log10_of_the_prefactor_of_exp(−ΔH/RT)_per_s": 2.0}}, "300 °C": {"log10_of_the_rate_per_s": {"ωB97M-V": -16.9, "PBE0-D3(BJ)": -15.5, "r²SCAN-D4": -15.4, "ωB97M(2)": -17.5, "CCSD(T)": -17.5}, "spread_across_methods_in_powers_of_ten": 2.1, "in_ωB97M-V": {"set_by": "the saddle", "ΔH_kJ_per_mol": 209, "log10_of_the_prefactor_of_exp(−ΔH/RT)_per_s": 2.2}}, "400 °C": {"log10_of_the_rate_per_s": {"ωB97M-V": -14.0, "PBE0-D3(BJ)": -12.8, "r²SCAN-D4": -12.7, "ωB97M(2)": -14.5, "CCSD(T)": -14.5}, "spread_across_methods_in_powers_of_ten": 1.8, "in_ωB97M-V": {"set_by": "the saddle", "ΔH_kJ_per_mol": 210, "log10_of_the_prefactor_of_exp(−ΔH/RT)_per_s": 2.3}}}, "species": [{"species": "Si(nPr)Cl3", "name": "trichloro(propyl)silane", "formula": "C3H7Cl3Si", "spin": "singlet", "starts_relaxed": {"by the learned potential": 24, "by DFT, until clearly higher": 2}, "in_PBE0-D3(BJ)": {"bonds_to_the_centre": [{"ligand": "nPr", "count": 1, "distances_Å": {"Si–C": 1.847}, "bond_order": 0.86, "relaxed_force_constant_N_per_m": 302, "ligand's_intrinsic_charge_e": -0.23}, {"ligand": "Cl", "count": 3, "distances_Å": {"Si–Cl": 2.042}, "bond_order": 0.89, "relaxed_force_constant_N_per_m": 283, "ligand's_intrinsic_charge_e": -0.31}], "angles_degrees": {"C–Si–Cl": [111], "Cl–Si–Cl": [108]}, "centre's_charge_e": {"intrinsic": 1.16, "Bader": 2.9}, "dipole_moment_D": 2.25, "highest_filled_level_eV": -8.91, "orbital_gap_eV": 8.52, "zero_point_energy_kJ_per_mol": 262.5, "entropy_at_298_K_J_per_mol_K": 413, "strongest_harmonic_infrared_bands_[cm⁻¹,km/mol]": [[575, 118], [599, 177], [702, 54], [762, 57], [3123, 61]], "atoms_Å": "Si 0.000 0.000 0.000; C -4.211 0.076 0.107; C -2.777 0.085 0.608; C -1.768 -0.021 -0.533; H -4.396 0.916 -0.566; H -4.429 -0.843 -0.441; H -4.919 0.148 0.935; H -2.591 1.002 1.175; H -2.624 -0.742 1.307; H -1.919 -0.945 -1.101; H -1.896 0.804 -1.242; Cl 0.439 1.728 0.996; Cl 1.237 -0.137 -1.617; Cl 0.404 -1.565 1.248"}}, {"species": "NH3", "name": "ammonia", "formula": "H3N", "smiles": "N", "spin": "singlet"}, {"species": "SiCl3(NH2)", "name": "aminotrichlorosilane", "formula": "H2Cl3NSi", "spin": "singlet", "starts_relaxed": {"by the learned potential": 24, "by DFT, until clearly higher": 3}, "in_PBE0-D3(BJ)": {"bonds_to_the_centre": [{"ligand": "Cl", "count": 2, "distances_Å": {"Si–Cl": 2.032}, "bond_order": 0.89, "relaxed_force_constant_N_per_m": 296, "ligand's_intrinsic_charge_e": -0.31}, {"ligand": "Cl", "count": 1, "distances_Å": {"Si–Cl": 2.043}, "bond_order": 0.86, "relaxed_force_constant_N_per_m": 280, "ligand's_intrinsic_charge_e": -0.32}, {"ligand": "NH2", "count": 1, "distances_Å": {"Si–N": 1.683}, "bond_order": 0.9, "relaxed_force_constant_N_per_m": 444, "ligand's_intrinsic_charge_e": -0.32}], "angles_degrees": {"Cl–Si–Cl": [107, 111], "Cl–Si–N": [108, 115]}, "centre's_charge_e": {"intrinsic": 1.26, "Bader": 3.02}, "dipole_moment_D": 2.35, "highest_filled_level_eV": -8.4, "orbital_gap_eV": 7.85, "zero_point_energy_kJ_per_mol": 83.2, "entropy_at_298_K_J_per_mol_K": 359, "strongest_harmonic_infrared_bands_[cm⁻¹,km/mol]": [[344, 141], [592, 360], [848, 89], [922, 120], [1567, 72]], "atoms_Å": "Si 0.000 0.000 0.000; Cl -0.602 -1.323 -1.420; Cl 0.268 1.853 -0.788; Cl -1.519 0.146 1.359; N 1.474 -0.527 0.618; H 2.049 0.090 1.168; H 1.614 -1.496 0.852"}}, {"species": "C3H8", "name": "propane", "formula": "C3H8", "smiles": "CCC", "spin": "singlet"}], "run_times": ["search over shapes, conformers and spins, with the learned potential OrbMol-v2, 4 runs (4 to 14 atoms): 11 to 40 s each on 4 vCPUs (AMD EPYC).", "PBE0-D3(BJ) relaxations and vibrations, in the DFT code (14 atoms): 63 s on 8 vCPUs (AMD EPYC).", "single points in four functionals, with PBE0's charges and bond orders, in the DFT code, 2 runs (14 to 18 atoms): 39 to 71 s each on 8 vCPUs (AMD EPYC).", "PBE0-D3(BJ) relaxations and vibrations, in the DFT code, 3 runs (4 to 11 atoms): 7 to 117 s each on 4 vCPUs (AMD EPYC).", "single points in four functionals, with PBE0's charges and bond orders, in the DFT code, 3 runs (4 to 11 atoms): 15 to 37 s each on 4 vCPUs (AMD EPYC).", "CCSD(T) in a triple-zeta basis, and MP2 in a quadruple-zeta one, in the DFT code, 2 runs (14 to 18 atoms): 69 to 318 s each on 16 vCPUs (AMD EPYC).", "CCSD(T) in a triple-zeta basis, and MP2 in a quadruple-zeta one, in the DFT code (4 atoms): 3 s on 4 vCPUs (AMD EPYC).", "CCSD(T) in a triple-zeta basis, and MP2 in a quadruple-zeta one, in the DFT code, 2 runs (7 to 11 atoms): 12 to 20 s each on 8 vCPUs (AMD EPYC).", "search for the saddle point, with the learned potential OrbMol-v2 (18 atoms): 310 s on 4 vCPUs (AMD EPYC).", "PBE0-D3(BJ) saddle search and vibrations, in the DFT code (18 atoms): 71 s on 8 vCPUs (AMD EPYC)."]}